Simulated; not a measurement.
{"formula": "Mg2IrAu", "space_group": "P4/mmm", "property": "relaxed structure and formation energy", "method": {"name": "r²SCAN", "program": "dft", "known_error": "On alloys and other crystals with few anions or none in our tests, it missed measured formation enthalpies by 0.05 eV per atom and volumes by 1.5% on average. Its competing phases and elements may have used any of our builds. Put on one zero, their energies agreed within 0.13 meV per atom in nine of ten, but about one magnetic run in fifty ended in another state."}, "notes": ["A learned potential took the relaxation's first steps, and DFT finished it. No distortion of lower symmetry was looked for, except any that an order of spins or orbitals brings, so the crystal may be unstable against one.", "The values with spin–orbit coupling rest on a further run, with no atom moved. All the others leave it out.", "The hull is built from a list of measured and predicted phases of these elements, in the same method. Most of those were relaxed by a learned potential and then loosely by DFT, which in a few left the potential's cell as it was.", "In our tests the cohesive energies of 22 transition metals missed by 0.4 eV per atom on average, and a compound carries its elements' errors in proportion.", "The states at the Fermi level are averaged over about 0.1 eV.", "The formation energy is relative to hcp Mg, fcc Ir and fcc Au."], "caution": "Some of these results are doubtful; see the notes after them.", "values": {"formation_energy_eV_per_atom": -0.508, "energy_above_hull_meV_per_atom": 0, "cohesive_energy_eV_per_atom": 4.0, "band_gap_eV": 0.0, "states_at_fermi_level_per_eV_per_atom": 0.21, "unenhanced_sommerfeld_coefficient_mJ_per_K2_per_mol_of_atoms": 0.49, "density_g_per_cm3": 11.45, "volume_Å3_per_atom": 15.87, "magnetic_order": "none", "formation_energy_with_spin_orbit_eV_per_atom": -0.501, "band_gap_with_spin_orbit_eV": 0.0, "states_at_fermi_level_with_spin_orbit_per_eV_per_atom": 0.22, "dimensions_of_bonding": 3, "is_polar": false, "nearest_neighbours_Å": {"Mg–Ir": 2.69, "Mg–Au": 2.8}, "neighbours": {"Mg": "4 Ir at 2.69 Å, 4 Au at 2.80 Å and 6 Mg (1 at 2.84 and 5 at 3.23 Å)", "Ir": "8 Mg at 2.69 Å and 2 Au at 3.03 Å", "Au": "8 Mg at 2.80 Å, 2 Ir at 3.03 Å and 4 Au at 3.23 Å"}, "shortest_distances_of_other_pairs_Å": {"Ir–Ir": 3.23}, "lowest_mixture_of_other_formulas": [{"formula": "MgAu", "space_group": "Pm-3m", "share_of_atoms": 0.5, "formation_energy_eV_per_atom": -0.61, "structure_is_from": "the Materials Project"}, {"formula": "MgIr", "space_group": "Cmce", "share_of_atoms": 0.5, "formation_energy_eV_per_atom": -0.401, "structure_is_from": "the Materials Project"}], "energy_above_that_mixture_meV_per_atom": -2}, "structure": {"cell": {"a": 3.234, "c": 6.068}, "sites": [["Mg", "2g", 0, 0, 0.2337], ["Ir", "1c", 0.5, 0.5, 0], ["Au", "1d", 0.5, 0.5, 0.5]], "relaxed_in": "r²SCAN", "before_relaxation": {"source": "a calculated one from the Alexandria database", "space_group": "P4/mmm", "cell": {"a": 3.278, "c": 6.094}, "sites": [["Mg", "2g", 0, 0, 0.2332], ["Ir", "1c", 0.5, 0.5, 0], ["Au", "1d", 0.5, 0.5, 0.5]]}}, "notes_on_the_results": {"notes": ["Learned potentials relaxed some other structures of this formula and put them higher, and DFT didn't calculate them, so one may still be lower. The nearest is in space group Fm-3m, and is estimated to lie about 55 meV per atom higher.", "The relaxed crystal is itself among the listed phases, one from Alexandria.", "No lower state came from starting with parallel spins."]}, "run_times": {"relaxation_and_ground_state": ["The learned potential PET-MAD, first guess at the structure, which DFT may not use (4 atoms): 16 s on 4 vCPUs (AMD EPYC).", "r²SCAN single point, 4 runs (4 atoms): from 5 s (486 k-points, light settings) to 8 s (486 k-points, spin-polarised, light settings) on 4 vCPUs (AMD EPYC), summing to 27 s.", "r²SCAN relaxation (4 atoms, 576 k-points, 5 steps): 9 s on 4 vCPUs (AMD EPYC).", "r²SCAN relaxation (4 atoms, 3,388 k-points, 4 steps): 9 s on 16 vCPUs (AMD EPYC).", "r²SCAN single point with band energies (4 atoms, 720 k-points, bands at 306 k-points): 12 s on 4 vCPUs (AMD EPYC).", "r²SCAN single point with density of states (4 atoms, 2,250 k-points): 12 s on 4 vCPUs (AMD EPYC).", "r²SCAN+SOC single point with density of states (4 atoms, 2,250 k-points): 16 s on 16 vCPUs (AMD EPYC).", "Together these used 12 vCPU-minutes."]}}